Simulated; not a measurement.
{"formula": "C2H10As2N2O4", "space_group": "C2/c", "property": "Bader charges", "method": {"name": "r²SCAN+rVV10, with Bader's analysis of the density", "program": "our DFT code", "known_error": "In our tests on over 100 crystals, our DFT code's and VASP's mean charges of an element differed by 0.01 e in the median, and by about 0.3 e at most, in perchlorates, where our DFT code's match a calculation with all the electrons."}, "notes": ["Sites are numbered by element in the order of the structure's list, and are given only where an element's atoms differ by 0.05 e or more.", "A Bader charge is not an oxidation state: in a salt it's usually smaller, and in an alloy it also counts how the atoms share the space.", "Our own script averages the atoms' charges, and gives any maximum of the density on a bond between two like atoms of a non-metal or metalloid to those atoms.", "The remaining notes are on the crystal's structure and ground state.", "The gap in r²SCAN+rVV10 is typically 20 to 30% too narrow, by our tests."], "values": {"mean_charges_e": {"C": 0.33, "H": 0.33, "As": 1.75, "O": -1.26, "N": -1.22}, "charges_of_unlike_sites_e": {"H1": 0.06, "H2": 0.05, "H3": 0.53, "H4": 0.52, "H5": 0.5}, "mean_basin_volumes_Å3": {"C": 7.9, "H": 4.1, "As": 20.2, "O": 16.3, "N": 13.5}}, "structure": {"cell": {"a": 17.807, "b": 4.656, "c": 12.819, "beta": 133.5}, "sites": [["C", "8f", 0.0412, 0.0017, 0.2473], ["H", "8f", 0.034, 0.1871, 0.6904], ["H", "8f", 0.0343, 0.193, 0.1918], ["H", "8f", 0.1514, 0.1834, 0.451], ["H", "8f", 0.1517, 0.1881, 0.9489], ["H", "8f", 0.2048, 0.0024, 0.401], ["As", "8f", 0.1661, 0.4746, 0.1547], ["O", "8f", 0.1612, 0.4979, 0.5163], ["O", "8f", 0.2008, 0.0973, 0.1981], ["N", "8f", 0.1438, -0.0003, 0.3956]], "relaxed_in": "r²SCAN+rVV10", "starting_structure": "a measured one from the Crystallography Open Database"}, "ground_state": {"method": "r²SCAN+rVV10", "program": "our DFT code", "energy_above_hull_meV_per_atom": 93, "magnetic_order": "none"}, "run_times": {"this_property": ["Our DFT code, r²SCAN+rVV10 single point with Bader charges (40 atoms, 120 k-points): 21 s on 16 vCPUs (AMD EPYC)."]}}